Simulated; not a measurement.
{"series": "Wet etching by water, with 3 further water molecules: SiF₂ in a ring of O and SiH₂", "what_changes": "the ring's size", "about": "These values are gathered from the members' own records, and the series may have further members that aren't given here. A pair of members is compared in the methods that have both. The methods disagree on it if two put it in opposite orders, each by more than any stated margin, and it's otherwise too close to tell if one is within that margin. Signs are counted likewise. A percentage is null where the mean size is within the margin. Agreement between methods doesn't show that they're right.", "quantities": [{"quantity": "the free-energy barrier at 25 °C, in kJ/mol, as the largest rise from the separate reactants, their complex or an intermediate", "methods_and_checks": ["Each cluster is a free molecule, whose name gives the bond that breaks after a dash, or as atoms 1 and 2 of its SMILES, and one step's rate isn't a film's etch rate. The functionals' values are def2-TZVPD single points by PySCF 2.15.1, in SMD water unless another continuum is named, on B3LYP-D4's structures, which a learned potential proposed, and with B3LYP-D4's vibrations. Any CCSD(T) is Psi4 1.11's DLPNO, with MP2's correction to the basis limit and ωB97M-V's solvation. The separate reactants are the cluster alone, and the etchant with its waters, each at 1 mol/L but for water, which is pure. Every method's barrier is along the path whose top is the lowest found by ωB97M-V, though it may start from a minimum beside that path, and every method's highest free energy is on that same path, which needn't be the lowest by the other methods. These calculations missed their check against measurements. ωB97M-V's barriers are 13 kJ/mol (17%) off on average for molecules in water, and order 49 of 53 clearly different pairs rightly, but its differences are about as far off as the measured ones are large. Against films' etch rates it's 27 kJ/mol (30%) off for Si, Ge and their compounds, and 44 (54%) too low for metals' oxides. It orders only 24 of 35 clear pairs of films rightly, and wrongly makes nitride faster than silica in dilute HF, and Ge slower than Si in H₂O₂."], "members": [{"member": "SiF₂–O in the ring SiF₂O(SiH₂O)", "note": "Associative. Its record lists a doubt.", "ωB97M-V": 25.7, "PBE0-D3(BJ)": 23.9, "r²SCAN-D4": 23.0, "LC-ωPBE-D3(BJ)": 25.9, "CCSD(T)": 27.4, "ωB97M-V in C-PCM": 30.0}, {"member": "SiF₂–O in the ring SiF₂O(SiH₂O)₂", "note": "Associative.", "ωB97M-V": 36.3, "PBE0-D3(BJ)": 40.0, "r²SCAN-D4": 35.6, "LC-ωPBE-D3(BJ)": 37.0, "ωB97M-V in C-PCM": 45.5}, {"member": "SiF₂–O in the ring SiF₂O(SiH₂O)₃", "note": "Associative.", "ωB97M-V": 45.4, "PBE0-D3(BJ)": 47.3, "r²SCAN-D4": 38.4, "LC-ωPBE-D3(BJ)": 43.6, "ωB97M-V in C-PCM": 55.7}, {"member": "SiF₂–O in the ring SiF₂O(SiH₂O)₄", "note": "Associative.", "ωB97M-V": 41.0, "PBE0-D3(BJ)": 42.7, "LC-ωPBE-D3(BJ)": 40.7, "ωB97M-V in C-PCM": 51.2}]}, {"quantity": "the path's highest free energy above the separate reactants at 25 °C, in kJ/mol", "methods_and_checks": ["Each cluster is a free molecule, whose name gives the bond that breaks after a dash, or as atoms 1 and 2 of its SMILES, and one step's rate isn't a film's etch rate. The functionals' values are def2-TZVPD single points by PySCF 2.15.1, in SMD water unless another continuum is named, on B3LYP-D4's structures, which a learned potential proposed, and with B3LYP-D4's vibrations. Any CCSD(T) is Psi4 1.11's DLPNO, with MP2's correction to the basis limit and ωB97M-V's solvation. The separate reactants are the cluster alone, and the etchant with its waters, each at 1 mol/L but for water, which is pure. Every method's barrier is along the path whose top is the lowest found by ωB97M-V, though it may start from a minimum beside that path, and every method's highest free energy is on that same path, which needn't be the lowest by the other methods. These calculations missed their check against measurements. ωB97M-V's barriers are 13 kJ/mol (17%) off on average for molecules in water, and order 49 of 53 clearly different pairs rightly, but its differences are about as far off as the measured ones are large. Against films' etch rates it's 27 kJ/mol (30%) off for Si, Ge and their compounds, and 44 (54%) too low for metals' oxides. It orders only 24 of 35 clear pairs of films rightly, and wrongly makes nitride faster than silica in dilute HF, and Ge slower than Si in H₂O₂."], "members": [{"member": "SiF₂–O in the ring SiF₂O(SiH₂O)", "ωB97M-V": 25.7, "PBE0-D3(BJ)": 23.9, "r²SCAN-D4": 23.0, "LC-ωPBE-D3(BJ)": 25.9, "CCSD(T)": 27.4, "ωB97M-V in C-PCM": 30.0}, {"member": "SiF₂–O in the ring SiF₂O(SiH₂O)₂", "ωB97M-V": 36.3, "PBE0-D3(BJ)": 40.0, "r²SCAN-D4": 35.6, "LC-ωPBE-D3(BJ)": 37.0, "ωB97M-V in C-PCM": 45.5}, {"member": "SiF₂–O in the ring SiF₂O(SiH₂O)₃", "ωB97M-V": 45.4, "PBE0-D3(BJ)": 47.3, "r²SCAN-D4": 38.4, "LC-ωPBE-D3(BJ)": 43.6, "ωB97M-V in C-PCM": 55.7}, {"member": "SiF₂–O in the ring SiF₂O(SiH₂O)₄", "ωB97M-V": 41.0, "PBE0-D3(BJ)": 42.7, "LC-ωPBE-D3(BJ)": 40.7, "ωB97M-V in C-PCM": 51.2}]}, {"quantity": "the free energy of the whole reaction with the neutral reagent, between separate molecules with no explicit water at 25 °C, in kJ/mol", "methods_and_checks": ["Each cluster is a free molecule, whose name gives the bond that breaks after a dash, or as atoms 1 and 2 of its SMILES, and one step's rate isn't a film's etch rate. The functionals' values are def2-TZVPD single points by PySCF 2.15.1, in SMD water unless another continuum is named, on B3LYP-D4's structures, which a learned potential proposed, and with B3LYP-D4's vibrations. Any CCSD(T) is Psi4 1.11's DLPNO, with MP2's correction to the basis limit and ωB97M-V's solvation. The separate reactants are the cluster alone, and the etchant with its waters, each at 1 mol/L but for water, which is pure.", "Against eight measured equilibria, ωB97M-V's net reactions are 28 kJ/mol (109%) too favourable for the four in which HF replaces a borate's OH, and 6 (47%) off on average for the rest."], "members": [{"member": "SiF₂–O in the ring SiF₂O(SiH₂O)", "ωB97M-V": -106.8, "PBE0-D3(BJ)": -106.0, "r²SCAN-D4": -110.7, "LC-ωPBE-D3(BJ)": -106.5, "CCSD(T)": -107.8, "ωB97M-V in C-PCM": -109.1}, {"member": "SiF₂–O in the ring SiF₂O(SiH₂O)₂", "ωB97M-V": 3.9, "PBE0-D3(BJ)": -0.2, "r²SCAN-D4": -1.8, "LC-ωPBE-D3(BJ)": 4.6, "CCSD(T)": 5.9, "ωB97M-V in C-PCM": 2.7}, {"member": "SiF₂–O in the ring SiF₂O(SiH₂O)₃", "ωB97M-V": 27.1, "PBE0-D3(BJ)": 24.5, "r²SCAN-D4": 23.1, "LC-ωPBE-D3(BJ)": 27.9, "CCSD(T)": 31.7, "ωB97M-V in C-PCM": 27.1}, {"member": "SiF₂–O in the ring SiF₂O(SiH₂O)₄", "ωB97M-V": 22.4, "PBE0-D3(BJ)": 21.4, "r²SCAN-D4": 19.0, "LC-ωPBE-D3(BJ)": 24.2, "CCSD(T)": 27.0, "ωB97M-V in C-PCM": 23.0}], "agreement": {"margin": 4.0, "all methods": {"on_each_member's_sign": {"agree": 3, "disagree": 0, "too_close_to_tell": 1}, "on_each_pair's_order": {"agree": 5, "disagree": 0, "too_close_to_tell": 1}}, "PBE0-D3(BJ) against ωB97M-V": {"on_each_member's_sign": {"agree": 3, "disagree": 0, "too_close_to_tell": 1}, "on_each_pair's_order": {"agree": 5, "disagree": 0, "too_close_to_tell": 1}, "mean_difference": -1.73, "mean_absolute_difference_as_percent_of_the_mean_size": 5.3, "mean_absolute_difference_in_changes_between_members_as_percent_of_their_mean_size": 3.9}, "r²SCAN-D4 against ωB97M-V": {"on_each_member's_sign": {"agree": 3, "disagree": 0, "too_close_to_tell": 1}, "on_each_pair's_order": {"agree": 6, "disagree": 0}, "mean_difference": -4.25, "mean_absolute_difference_as_percent_of_the_mean_size": 10.6, "mean_absolute_difference_in_changes_between_members_as_percent_of_their_mean_size": 1.7}, "LC-ωPBE-D3(BJ) against ωB97M-V": {"on_each_member's_sign": {"agree": 3, "disagree": 0, "too_close_to_tell": 1}, "on_each_pair's_order": {"agree": 5, "disagree": 0, "too_close_to_tell": 1}, "mean_difference": 0.9, "mean_absolute_difference_as_percent_of_the_mean_size": 2.2, "mean_absolute_difference_in_changes_between_members_as_percent_of_their_mean_size": 1.1}, "CCSD(T) against ωB97M-V": {"on_each_member's_sign": {"agree": 3, "disagree": 0, "too_close_to_tell": 1}, "on_each_pair's_order": {"agree": 6, "disagree": 0}, "mean_difference": 2.55, "mean_absolute_difference_as_percent_of_the_mean_size": 7.6, "mean_absolute_difference_in_changes_between_members_as_percent_of_their_mean_size": 4.6}, "ωB97M-V in C-PCM against ωB97M-V": {"on_each_member's_sign": {"agree": 3, "disagree": 0, "too_close_to_tell": 1}, "on_each_pair's_order": {"agree": 6, "disagree": 0}, "mean_difference": -0.725, "mean_absolute_difference_as_percent_of_the_mean_size": 2.6, "mean_absolute_difference_in_changes_between_members_as_percent_of_their_mean_size": 2.4}}}]}